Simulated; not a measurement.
{"material": "amorphous Lu₀.₉Hf₀.₁O₀.₉₄N₀.₄ on 4H-SiC", "family": "amorphous insulators on GaN and silicon carbide", "design": {"channel": "4H-SiC", "host": "Lu", "guest": "Hf", "share": 0.1, "nitrogen": 0.3}, "what": "one cell of amorphous Lu₀.₉Hf₀.₁O₀.₉₄N₀.₄", "formula": "Hf4Lu39N17O41", "method": "Quenched from the melt with the learned potential PET-MAD, which also gave the vibrations, and relaxed with its cell in r²SCAN (our DFT code). The gap with vibrations is from one snapshot, so its difference from the gap at rest is noisy. A gap is at Γ. It passes over one filled level for every 20 anions, and up to as many empty ones that are spread over fewer than ten atoms. The optical permittivity is from r²SCAN in VASP.", "check_against_measurements": {"summary": "Barriers for holes were compared with 18 photoemission values from three groups, mostly of simple oxides on GaN. A change of insulator within one group's values was 0.63 eV off, against 1.03 eV for predicting no change, but among the metal oxides alone it was hardly better than predicting no change. Barriers for electrons failed the same check (1.6 eV off, no better than no change), and oxynitrides, the interface's own dipole and the other properties are unchecked.", "properties": {"barrier for holes": {"bar": "missed, with an error in a change of 0.63 eV, where 0.5 was allowed and predicting no change gives 1.03", "least_change_taken_as_resolved": "0.65 eV"}}, "failed": {"barrier for electrons": "an error in a change of 1.63 eV, against a bar of 0.50 and 1.60 for predicting no change"}}, "known_limit": "Against 12 measured cases on GaN and SiC, ten of this method's conduction edges were within about 0.8 eV, as often high as low. MgO's was about 3 eV too low, and that of an oxide of Al and Ti 1.5 eV too high. So a change in the barrier for electrons between insulators was no better than predicting none.", "caveats": ["By our own rule, a cell is partly crystallised if its cations' strongest Bragg peak is over half a perfect crystal's. Glassy ones have 0.15 to 0.4 of it, and some lie between.", "The hybrid's gaps of these glasses can miss those of real films by about 2 eV either way. Silica's is 9.9 eV against a measured 8.9 (Afanas'ev and Stesmans, 2000), and MgO's barriers on GaN are 2.3 eV for holes and 0.1 for electrons, against a measured 1.2 and 2.8 (Supardan and colleagues, 2019)."], "quench_ps": 14.1, "partly_crystallised": true, "density_g_cm3": 9.776, "optical_permittivity_zz": 4.532, "gap_ev": {"r2scan": 2.508, "hse06": 3.318, "dielectric_dependent_pbe0": 3.812, "dielectric_dependent_pbe0_with_vibrations": 3.574}, "cations": {"Hf": {"anions_around": 5.25, "median_bond_angstrom": 2.123}, "Lu": {"anions_around": 6.0, "median_bond_angstrom": 2.261}}, "largest_force_left_ev_angstrom": 0.015, "structure_from_learned_potential": {"lattice_angstrom": [[11.252, 0.0, 0.0], [0.0, 11.252, 0.0], [0.0, 0.0, 11.252]], "sites_fractional": [["Hf", 0.0368, 0.8881, 0.867], ["Lu", 0.7788, 0.2671, 0.5457], ["O", 0.8363, 0.06, 0.1274], ["Lu", 0.7451, 0.913, 0.0269], ["Lu", 0.0448, 0.4842, 0.6228], ["N", 0.9326, 0.3964, 0.4862], ["O", 0.8245, 0.7842, 0.1426], ["Lu", 0.3243, 0.2578, 0.5936], ["O", 0.2327, 0.5252, 0.786], ["O", 0.3399, 0.8875, 0.2703], ["Hf", 0.7478, 0.8503, 0.4863], ["N", 0.3917, 0.1257, 0.4649], ["O", 0.7675, 0.3905, 0.0847], ["Lu", 0.0146, 0.1365, 0.1048], ["Lu", 0.7396, 0.191, 0.0234], ["Lu", 0.9777, 0.8632, 0.2168], ["Lu", 0.8468, 0.4031, 0.9025], ["Lu", 0.5169, 0.7956, 0.1834], ["O", 0.3488, 0.1656, 0.226], ["N", 0.6638, 0.6894, 0.4809], ["Lu", 0.9751, 0.0378, 0.4819], ["O", 0.6934, 0.4399, 0.59], ["O", 0.4311, 0.3766, 0.4538], ["O", 0.3927, 0.633, 0.3477], ["N", 0.0045, 0.4092, 0.7946], ["Lu", 0.2565, 0.9934, 0.6248], ["O", 0.6413, 0.9023, 0.6547], ["N", 0.128, 0.0128, 0.7745], ["Hf", 0.4853, 0.2479, 0.3388], ["O", 0.2235, 0.245, 0.7598], ["Lu", 0.2752, 0.6793, 0.7003], ["Lu", 0.4807, 0.0936, 0.0942], ["N", 0.3626, 0.9682, 0.9994], ["Lu", 0.2587, 0.7712, 0.4113], ["Lu", 0.0694, 0.543, 0.2086], ["O", 0.6053, 0.9597, 0.1752], ["O", 0.4717, 0.48, 0.9124], ["O", 0.1937, 0.4908, 0.0538], ["N", 0.618, 0.2173, 0.1862], ["Lu", 0.2473, 0.8592, 0.1042], ["Lu", 0.2725, 0.1027, 0.8916], ["O", 0.8874, 0.541, 0.2627], ["O", 0.1611, 0.2048, 0.0088], ["O", 0.4222, 0.7599, 0.7974], ["Lu", 0.5761, 0.4677, 0.7302], ["Lu", 0.2806, 0.5009, 0.4556], ["N", 0.1684, 0.6412, 0.5334], ["N", 0.4174, 0.0656, 0.7358], ["O", 0.9096, 0.2105, 0.9358], ["Lu", 0.5492, 0.5358, 0.432], ["Lu", 0.0303, 0.7715, 0.5977], ["O", 0.183, 0.3741, 0.548], ["Lu", 0.0339, 0.2135, 0.7804], ["Lu", 0.4907, 0.9252, 0.8638], ["O", 0.9084, 0.1517, 0.6443], ["N", 0.6307, 0.0655, 0.9241], ["Lu", 0.535, 0.7439, 0.6319], ["O", 0.1457, 0.1394, 0.4905], ["N", 0.0876, 0.7332, 0.7857], ["Lu", 0.8229, 0.3478, 0.266], ["O", 0.6293, 0.1917, 0.4342], ["O", 0.4455, 0.5744, 0.6061], ["O", 0.1361, 0.9035, 0.4848], ["O", 0.6257, 0.9545, 0.4201], ["O", 0.8686, 0.1786, 0.3831], ["O", 0.6408, 0.6447, 0.7818], ["O", 0.9045, 0.6301, 0.6209], ["Lu", 0.7179, 0.0679, 0.2944], ["Lu", 0.3205, 0.3778, 0.8609], ["Lu", 0.245, 0.3124, 0.1452], ["Lu", 0.5629, 0.3931, 0.0671], ["O", 0.1236, 0.7292, 0.2342], ["N", 0.5714, 0.5947, 0.1276], ["O", 0.5916, 0.8136, 0.9938], ["Lu", 0.5068, 0.6582, 0.9403], ["N", 0.8829, 0.589, 0.9491], ["N", 0.855, 0.8841, 0.8639], ["O", 0.4233, 0.3854, 0.1972], ["O", 0.3594, 0.8314, 0.5703], ["N", 0.4227, 0.236, 0.9625], ["Lu", 0.0712, 0.3007, 0.4012], ["Lu", 0.3574, 0.5597, 0.1763], ["Hf", 0.5397, 0.192, 0.8179], ["Lu", 0.7751, 0.6038, 0.1178], ["N", 0.8846, 0.9015, 0.5963], ["O", 0.6616, 0.1601, 0.6738], ["O", 0.0136, 0.2993, 0.206], ["O", 0.6655, 0.3322, 0.8718], ["N", 0.1947, 0.4377, 0.2993], ["O", 0.0695, 0.9136, 0.0423], ["Lu", 0.8115, 0.5455, 0.4705], ["Lu", 0.7901, 0.0115, 0.7284], ["O", 0.3659, 0.7178, 0.0733], ["Lu", 0.8258, 0.6978, 0.7967], ["Lu", 0.0802, 0.5597, 0.8966], ["Lu", 0.5462, 0.0576, 0.5581], ["Lu", 0.2567, 0.052, 0.3451], ["O", 0.0858, 0.0306, 0.2528], ["O", 0.6859, 0.4383, 0.3538], ["O", 0.8617, 0.9204, 0.3573], ["O", 0.4479, 0.3297, 0.7198]]}, "structure_after_r2scan": {"lattice_angstrom": [[11.068, 0.104, 0.076], [0.104, 11.583, -0.009], [0.076, -0.009, 11.173]], "sites_fractional": [["Hf", 0.0376, 0.883, 0.8626], ["Lu", 0.7773, 0.2661, 0.5474], ["O", 0.8431, 0.0539, 0.1234], ["Lu", 0.7465, 0.9109, 0.0281], ["Lu", 0.0467, 0.4822, 0.6276], ["N", 0.9311, 0.3919, 0.4961], ["O", 0.8199, 0.7795, 0.1479], ["Lu", 0.3266, 0.2579, 0.5953], ["O", 0.2272, 0.5215, 0.7782], ["O", 0.3487, 0.8892, 0.2763], ["Hf", 0.747, 0.8504, 0.4848], ["N", 0.3956, 0.1333, 0.4595], ["O", 0.7678, 0.3901, 0.0853], ["Lu", 0.0211, 0.1368, 0.1029], ["Lu", 0.7431, 0.1847, 0.0216], ["Lu", 0.9782, 0.8622, 0.2142], ["Lu", 0.8427, 0.4042, 0.9049], ["Lu", 0.5189, 0.804, 0.183], ["O", 0.3468, 0.1736, 0.2259], ["N", 0.6668, 0.6913, 0.4782], ["Lu", 0.9732, 0.0365, 0.4895], ["O", 0.6892, 0.4398, 0.5884], ["O", 0.4332, 0.3791, 0.4543], ["O", 0.3907, 0.6297, 0.3485], ["N", 0.0047, 0.4076, 0.7986], ["Lu", 0.2527, 0.9908, 0.6249], ["O", 0.6362, 0.9011, 0.6545], ["N", 0.1281, 0.0148, 0.78], ["Hf", 0.4866, 0.2524, 0.3389], ["O", 0.2217, 0.2462, 0.7602], ["Lu", 0.2749, 0.6755, 0.7], ["Lu", 0.4801, 0.0995, 0.0946], ["N", 0.3634, 0.9766, 0.0013], ["Lu", 0.258, 0.7713, 0.4105], ["Lu", 0.073, 0.5565, 0.2116], ["O", 0.6061, 0.9641, 0.1742], ["O", 0.4632, 0.4864, 0.9143], ["O", 0.1891, 0.4942, 0.0511], ["N", 0.6228, 0.2174, 0.1852], ["Lu", 0.2477, 0.8724, 0.109], ["Lu", 0.2724, 0.1062, 0.8892], ["O", 0.891, 0.5328, 0.2654], ["O", 0.1638, 0.2125, 0.0065], ["O", 0.4179, 0.7637, 0.8001], ["Lu", 0.5691, 0.4705, 0.7299], ["Lu", 0.2769, 0.4991, 0.4515], ["N", 0.1692, 0.6412, 0.5319], ["N", 0.4169, 0.0708, 0.7326], ["O", 0.9139, 0.2143, 0.9396], ["Lu", 0.5492, 0.538, 0.4336], ["Lu", 0.0268, 0.7662, 0.5947], ["O", 0.1839, 0.3716, 0.5466], ["Lu", 0.0313, 0.2156, 0.7807], ["Lu", 0.4906, 0.9267, 0.8606], ["O", 0.907, 0.1471, 0.6475], ["N", 0.6362, 0.064, 0.918], ["Lu", 0.534, 0.7444, 0.6333], ["O", 0.1448, 0.1341, 0.4889], ["N", 0.0859, 0.7317, 0.7809], ["Lu", 0.8209, 0.344, 0.2632], ["O", 0.6323, 0.1926, 0.4322], ["O", 0.4481, 0.5775, 0.6095], ["O", 0.1332, 0.9031, 0.4862], ["O", 0.6271, 0.9568, 0.4187], ["O", 0.8725, 0.177, 0.386], ["O", 0.6383, 0.6433, 0.7816], ["O", 0.9034, 0.6269, 0.6229], ["Lu", 0.7217, 0.0687, 0.2948], ["Lu", 0.313, 0.3774, 0.8644], ["Lu", 0.2384, 0.3198, 0.1482], ["Lu", 0.5618, 0.3901, 0.0604], ["O", 0.1221, 0.7342, 0.2498], ["N", 0.5702, 0.5946, 0.1258], ["O", 0.5909, 0.8159, 0.9916], ["Lu", 0.5065, 0.6614, 0.9404], ["N", 0.8778, 0.5875, 0.9494], ["N", 0.8537, 0.8787, 0.8627], ["O", 0.4214, 0.3883, 0.1946], ["O", 0.3565, 0.8298, 0.573], ["N", 0.4258, 0.2402, 0.9627], ["Lu", 0.0699, 0.2984, 0.4058], ["Lu", 0.3687, 0.5657, 0.1729], ["Hf", 0.5409, 0.1933, 0.8164], ["Lu", 0.7741, 0.6021, 0.1236], ["N", 0.882, 0.9001, 0.5972], ["O", 0.662, 0.1585, 0.6709], ["O", 0.0211, 0.2834, 0.2114], ["O", 0.6639, 0.3317, 0.8697], ["N", 0.1852, 0.4397, 0.2995], ["O", 0.0689, 0.8793, 0.0354], ["Lu", 0.8135, 0.5405, 0.4714], ["Lu", 0.7851, 0.0083, 0.7316], ["O", 0.3636, 0.7264, 0.0779], ["Lu", 0.8235, 0.6968, 0.798], ["Lu", 0.0772, 0.5606, 0.8975], ["Lu", 0.546, 0.0603, 0.5562], ["Lu", 0.2632, 0.0531, 0.3429], ["O", 0.1103, 0.0121, 0.2237], ["O", 0.6869, 0.4383, 0.3526], ["O", 0.8648, 0.926, 0.3576], ["O", 0.4471, 0.331, 0.7216]]}, "run_times": ["r²SCAN and HSE06 on the channel's crystal in our DFT code (8 atoms): 8 s on 16 vCPUs (Intel Xeon).", "melt, quench and vibrations of the glass with PET-MAD, 6 runs (101 atoms): 1,568 to 1,692 s each on 4 vCPUs (AMD EPYC).", "r²SCAN relaxation of the glass in our DFT code, 6 runs (101 atoms): 495 to 1,159 s each on 16 vCPUs (AMD EPYC, Intel Xeon).", "levels of the glass in our DFT code, once with HSE06 and twice with dielectric-dependent PBE0, 6 runs (101 atoms): 667 to 1,086 s each on 16 vCPUs (AMD EPYC, Intel Xeon).", "melt and quench of the insulator on the channel with PET-MAD, 10 runs (277 atoms): 819 to 1,585 s each on 16 vCPUs (AMD EPYC, Intel Xeon).", "r²SCAN relaxation of the stack in our DFT code, 10 runs (373 atoms): 244 to 989 s each on 16 vCPUs (AMD EPYC, Intel Xeon)."]}